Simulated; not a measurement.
{"formula": "V5ZnAl4", "space_group": "P4/mmm", "property": "electric field gradients and quadrupole couplings", "method": {"name": "r²SCAN", "program": "dft", "known_error": "In our tests on 74 crystals, none a known magnet or with a U, 83 quadrupole couplings lay typically 10% from the measured ones, but small ones can be far off, and in four salts with nearly degenerate d orbitals Fe's Mössbauer splittings were mostly 1.6 to 3 times too large."}, "notes": ["The gradients are for atoms at rest. Vzz is the tensor's principal value of largest size. A coupling is the size of eQVzz/h, for the isotope's tabulated quadrupole moment Q (Stone, IAEA, INDC(NDS)-0833, 2021). A site's number counts its element's sites in the structure's order.", "The gradients are those of the magnetic state, whose order, uneven filling of the orbitals or slight distortion can give a site a gradient or an asymmetry that the structure's symmetry forbids. Where it makes a site's atoms differ, the largest is given. An NQR line leaves out the hyperfine field of that order, which would split it.", "The remaining notes are on the crystal's structure and ground state.", "r²SCAN can give a metal moments that are too large, or that the real one lacks, and can choose the wrong order.", "r²SCAN's large moments on V made several metals' volumes over 5% too large in our tests."], "caution": "Some of these results are doubtful; see the notes after them.", "structure": {"cell": {"a": 2.665, "c": 20.217}, "sites": [["V", "1a", 0, 0, 0], ["V", "2g", 0, 0, 0.2031], ["V", "2g", 0, 0, 0.4002], ["Zn", "1d", 0.5, 0.5, 0.5], ["Al", "2h", 0.5, 0.5, 0.1012], ["Al", "2h", 0.5, 0.5, 0.3013]], "relaxed_in": "r²SCAN", "starting_structure": "a calculated one from the Alexandria database"}, "values": {"sites": {"V1": {"Vzz_1e21_V_per_m2": 0.3, "asymmetry": 0.0, "isotope": "51V", "quadrupole_coupling_size_MHz": 0.377, "highest_NQR_line_MHz": 0.081}, "V2": {"Vzz_1e21_V_per_m2": 1.24, "asymmetry": 0.0, "isotope": "51V", "quadrupole_coupling_size_MHz": 1.56, "highest_NQR_line_MHz": 0.334}, "V3": {"Vzz_1e21_V_per_m2": 0.27, "asymmetry": 0.0, "isotope": "51V", "quadrupole_coupling_size_MHz": 0.34, "highest_NQR_line_MHz": 0.073}, "Zn": {"Vzz_1e21_V_per_m2": -5.69, "asymmetry": 0.0, "isotope": "67Zn", "quadrupole_coupling_size_MHz": 16.8, "highest_NQR_line_MHz": 5.03}, "Al1": {"Vzz_1e21_V_per_m2": -2.01, "asymmetry": 0.0, "Vzz_axis": "along c", "isotope": "27Al", "quadrupole_coupling_size_MHz": 7.11, "highest_NQR_line_MHz": 2.13}, "Al2": {"Vzz_1e21_V_per_m2": -2.3, "asymmetry": 0.0, "Vzz_axis": "along c", "isotope": "27Al", "quadrupole_coupling_size_MHz": 8.17, "highest_NQR_line_MHz": 2.45}}}, "ground_state": {"method": "r²SCAN", "program": "dft", "energy_above_hull_meV_per_atom": 38, "magnetic_order": "antiferromagnetic"}, "notes_on_the_results": {"notes": ["By Löwdin's projections, Al1's p orbital along the axis of Vzz holds 0.99 electrons, and the two across it 0.76 each on average; Al2's p orbital along the axis of Vzz holds 1.01 electrons, and the two across it 0.76 each on average. These counts move charge from anions to cations, so they compare only between sites with like neighbours, and to about 0.03 electron. In our tests such counts followed large changes of a gradient, but not always those of about 10%.", "At V1, V2, V3 and Zn, a coarser mesh of k-points may change the gradient by up to a quarter, or by 0.04 × 10²¹ V/m² where it is small."]}, "run_times": {"this_property": ["r²SCAN single point with electric field gradients, 2 runs (20 atoms, spin-polarised): 24 s (400 k-points) and 39 s (648 k-points) on 16 vCPUs (AMD EPYC).", "r²SCAN single point (20 atoms, 400 k-points, spin-polarised): 31 s on 16 vCPUs (AMD EPYC).", "Together these used 25 vCPU-minutes."]}}